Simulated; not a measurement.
{"material": "amorphous Sb₁₀Si₉Te₈₁", "family": "chalcogenide glasses", "design": {"Ge": 0, "As": 0, "Sb": 10, "Si": 9, "Ga": 0, "chalcogens": {"Te": 100}}, "nominal_atomic_percent": {"Sb": 10, "Si": 9, "Te": 81.0}, "method": "One small cell of this glass, which a learned potential quenched from the melt. r²SCAN-D3 in the DFT code relaxed the atoms without spin, in a cell whose volume the potential had set, and HSE06 was run on the result. A gap lies between a cell's highest filled and lowest empty levels at Γ. The gap without tail states leaves about four orbitals per hundred atoms out of each band. The formation energy is from the elements' crystals, with no correction. The quench is many orders of magnitude faster than any real melt's, and the glass has no hydrogen or pores, so a deposited film may be denser or lighter. This composition may crystallise or unmix when it is really melted. In tests r²SCAN-D3 lowered the potential's resting cells by 20 to 75 meV/atom, so the potential's structures are approximate. No glass with Sb and without Ge was compared with measurements. In such selenides this potential has given Sb four Se at 2.72 Å, where measured Ge–Ga–Sb–Se glasses have three at 2.58 Å, so this network may be its artefact.", "check_against_measurements": "None of these values has been checked against measurements.", "atoms_in_the_cell": {"Sb": 8, "Si": 7, "Te": 64}, "shows_crystalline_order": false, "formation_energy_ev_per_atom": 0.061, "r2scan_gap_ev": 0.295, "r2scan_gap_without_tail_states_ev": 0.88, "hse06_gap_ev": 0.431, "hse06_gap_without_tail_states_ev": 1.165, "relaxation": {"converged": true, "steps": 14, "energy_change_ev": -2.867, "largest_force_left_ev_per_angstrom": 0.06}, "structure_from_the_learned_potential": {"cubic_cell_side_angstrom": 14.119, "positions_angstrom": {"Sb": [[11.139, 11.208, 3.947], [9.192, 4.772, 12.95], [10.576, 2.17, 1.968], [5.557, 4.749, 6.287], [7.495, 1.035, 8.892], [5.782, 4.363, 1.363], [10.764, 8.985, 7.501], [4.06, 9.341, 6.15]], "Si": [[11.464, 0.766, 5.224], [6.382, 6.487, 4.457], [6.463, 12.498, 1.776], [2.86, 5.958, 4.388], [11.396, 10.839, 10.652], [11.927, 2.312, 12.692], [9.562, 3.851, 6.501]], "Te": [[7.482, 2.659, 5.683], [7.697, 8.258, 5.699], [2.987, 10.43, 8.601], [7.092, 10.266, 13.203], [13.987, 2.199, 11.242], [1.786, 1.806, 1.082], [12.187, 8.822, 5.01], [3.091, 13.707, 11.601], [2.444, 4.997, 10.237], [3.81, 3.616, 4.289], [7.199, 10.932, 8.594], [11.555, 0.327, 0.071], [0.632, 7.068, 10.153], [2.766, 8.82, 12.456], [12.032, 4.26, 0.201], [13.358, 11.817, 2.132], [6.817, 5.779, 11.536], [12.367, 5.979, 9.169], [6.667, 11.301, 3.994], [12.678, 10.56, 12.844], [1.612, 5.593, 0.895], [6.908, 7.045, 8.223], [1.057, 10.833, 11.546], [8.6, 12.267, 0.44], [3.44, 3.174, 13.444], [9.511, 11.476, 6.916], [1.733, 0.542, 4.409], [8.037, 5.388, 2.913], [7.662, 13.758, 11.371], [3.436, 1.525, 8.23], [1.647, 10.527, 5.377], [1.741, 13.413, 14.052], [5.313, 0.932, 12.62], [10.761, 5.343, 4.845], [13.198, 5.494, 6.372], [12.978, 10.192, 8.801], [12.976, 1.931, 3.601], [5.624, 0.686, 2.368], [2.873, 6.83, 6.776], [4.847, 9.706, 10.518], [8.525, 9.354, 2.943], [4.337, 13.473, 4.471], [13.586, 13.763, 10.266], [4.433, 7.571, 3.152], [9.387, 9.235, 10.57], [7.721, 2.594, 0.188], [11.023, 7.202, 11.8], [10.769, 13.299, 10.5], [5.662, 13.223, 7.936], [12.54, 12.743, 6.089], [4.811, 11.148, 0.408], [10.087, 2.878, 11.044], [0.506, 5.824, 3.528], [9.454, 0.076, 3.853], [1.637, 3.699, 7.919], [9.948, 8.348, 0.225], [5.793, 6.732, 13.887], [5.54, 2.984, 9.549], [12.02, 7.449, 1.793], [1.303, 10.054, 2.67], [9.006, 5.219, 8.603], [1.008, 14.103, 7.009], [11.095, 2.037, 7.408], [0.203, 7.821, 0.055]]}}, "structure_relaxed_by_dft": {"cubic_cell_side_angstrom": 14.119, "positions_angstrom": {"Sb": [[11.188, 11.047, 4.083], [9.082, 4.923, 13.171], [10.632, 2.185, 2.28], [5.646, 4.751, 6.247], [7.674, 1.35, 9.113], [5.771, 4.394, 1.521], [11.022, 8.964, 7.475], [4.083, 9.358, 6.177]], "Si": [[11.548, 0.671, 5.371], [6.463, 6.597, 4.448], [5.955, 12.055, 1.487], [2.89, 6.03, 4.484], [11.519, 10.934, 10.747], [11.708, 2.23, 12.968], [9.415, 3.77, 6.398]], "Te": [[7.426, 2.676, 5.358], [7.845, 8.279, 5.752], [3.222, 10.804, 8.501], [6.49, 9.14, 13.826], [13.821, 2.195, 11.588], [1.33, 1.628, 0.83], [12.583, 8.783, 5.194], [3.101, 14.006, 11.326], [2.364, 4.888, 10.602], [3.716, 3.65, 4.493], [7.205, 11.059, 8.602], [11.094, 0.251, 0.27], [0.627, 7.023, 9.931], [2.547, 8.589, 12.064], [12.03, 4.175, 0.374], [13.566, 11.865, 2.285], [6.839, 5.602, 11.404], [12.558, 5.764, 8.768], [6.654, 11.165, 3.779], [12.756, 10.796, 12.976], [1.64, 5.909, 0.825], [7.113, 7.216, 8.229], [1.14, 10.996, 11.694], [7.823, 11.719, 13.966], [3.311, 3.149, 13.855], [9.913, 11.496, 6.683], [1.979, 0.222, 3.983], [8.028, 5.844, 2.655], [7.385, 13.68, 11.329], [3.707, 1.295, 8.491], [1.811, 10.787, 5.413], [1.863, 13.202, 13.975], [5.342, 1.1, 12.62], [10.739, 5.208, 4.758], [13.151, 4.831, 6.191], [13.165, 10.09, 9.018], [13.051, 1.922, 3.778], [5.318, 0.34, 1.88], [2.951, 6.812, 6.876], [5.086, 10.069, 10.372], [8.891, 9.681, 2.852], [4.697, 13.819, 4.538], [13.712, 13.863, 10.375], [4.442, 7.6, 3.188], [9.386, 9.543, 10.666], [7.642, 2.736, 0.254], [10.902, 7.389, 11.676], [10.88, 13.417, 10.58], [6.429, 13.47, 7.495], [12.764, 12.909, 6.567], [4.122, 10.649, 0.395], [10.033, 3.085, 11.263], [0.583, 5.944, 3.414], [9.609, 13.981, 4.003], [1.629, 3.239, 8.447], [10.146, 8.734, 14.051], [5.112, 6.238, 13.474], [5.495, 3.158, 9.537], [11.975, 7.742, 1.726], [1.182, 9.888, 2.817], [9.01, 5.178, 8.526], [0.984, 0.474, 6.551], [10.884, 1.99, 7.439], [0.205, 8.205, 0.05]]}}, "run_times": ["a learned potential's quench at 0.5 K/ps in LAMMPS, 4 melts to a run, 4 runs (400 atoms): 4,262 to 5,106 s each on 4 vCPUs (AMD EPYC).", "a learned potential's quench of 6 small cells in LAMMPS (79 atoms): 157 s on 4 vCPUs (AMD EPYC).", "r²SCAN-D3 relaxation, 6 runs (79 atoms): 195 to 708 s each on 16 vCPUs (AMD EPYC, Intel Xeon).", "r²SCAN-D3 single point, 6 runs (79 atoms): 8 to 52 s each on 16 vCPUs (AMD EPYC, Intel Xeon).", "HSE06 single point, 6 runs (79 atoms): 25 to 56 s each on 16 vCPUs (AMD EPYC, Intel Xeon)."]}